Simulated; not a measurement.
{"formula": "Ca2CuF6", "space_group": "Cmce", "property": "lattice thermal conductivity", "of": {"temperature_K": 300}, "method": {"name": "the phonons' Boltzmann equation with three-phonon, four-phonon and isotope scattering but none by spins, and wave-like tunnelling between branches, on forces from r²SCAN", "program": "The DFT code, phono3py 4.13 and FourPhonon 1.3, with our own scripts for the force constants", "known_error": "In our test of r²SCAN near 300 K on 44 crystals that are bonded in three dimensions, it lay typically 13% above single crystals' measured values and 50% above polycrystals', and one in ten was off by a factor of 2. None of those was a metal or a magnet, or held hydrogen."}, "notes": ["The crystal is taken as perfectly ordered, and any mixing of its elements on one kind of site, as in a solid solution, would usually lower the conductivity, and greatly if their masses differ widely.", "The conductivity is a mean over directions, for the perfect lattice as it is at 0 K, whether or not that survives to this temperature.", "The force constants were fitted to the forces in 78 randomly displaced supercells, with Born charges found by perturbation theory with PBEsol+U, on the crystal as relaxed in that, with a U of 7 eV on Cu.", "The forces are those of the ferromagnetic state that was calculated, at 0 K. Heat that the spins carry is left out, and so is their scattering of phonons. That scattering would lower the lattice's part, above all where the spins are disordered. In our test at 300 K, MnF₂, MnO and MnTe, and NiO and Fe₂O₃ with a U, came out at 0.7 to 1.4 times their measured conductivities, but Cr₂O₃ at 3.4 times.", "The strongest bonds set the cubic forces' share, which says little of a loosely held atom.", "The carriers' medians are weighted by the heat that each mode carries, and that of the free path needn't be the product of the other two. These medians follow whichever modes still carry the heat, so more scattering can raise them.", "Branches are counted from the lowest at each wavevector.", "The phonons' mesh has 486 wavevectors, and a listed mode's share of the heat is that of all its equivalent wavevectors together. The modes nearest Γ also stand for the longer waves that the mesh misses, so their shares, and those of the lowest frequencies, depend on the mesh.", "Tunnelling between branches is in the conductivity, and is left out of the shares of the heat and of the medians.", "An element's sites are numbered in the order in which the structure lists them.", "The heat capacity and the diffusivity too are the vibrations' alone.", "Wavevectors q are in the reciprocal axes of the conventional cell.", "The remaining notes are on the crystal's structure and ground state.", "r²SCAN can choose the wrong magnetic order, or give one to a crystal that really has none."], "caution": "The crystal's structure or ground state is in some doubt; see the notes after the results.", "values": {"conductivity_W_per_m_K": 3.6, "conductivity_by_axis_W_per_m_K": {"a": 3.3, "b": 3.7, "c": 3.8}, "isotopically_pure_conductivity_W_per_m_K": 3.6, "conductivity_in_100_nm_grains_W_per_m_K": 2.8, "conductivity_by_axis_within_one_100_nm_grain_W_per_m_K": {"a": 2.5, "b": 3.0, "c": 3.0}, "frequency_below_which_heat_is_carried_in_100_nm_grains_cm-1": {"50%": 78, "90%": 250}, "percent_of_heat_by_the_lowest_three_branches_in_100_nm_grains": 52, "lattice_thermal_diffusivity_mm2_per_s": 1.3, "isochoric_heat_capacity_MJ_per_m3_K": 2.78, "heat_carriers": {"median_free_path_nm": 21, "median_speed_km_per_s": 3.0, "median_lifetime_ps": 5.8, "percent_of_heat_capacity_that_carries_half_the_heat": 0.71}, "frequency_below_which_heat_is_carried_cm-1": {"50%": 62, "90%": 230}, "percent_of_heat_by_frequency_cm-1": {"0 to 50": 36, "50 to 100": 33, "100 to 150": 10, "150 to 200": 7, "200 to 250": 6, "250 to 300": 3, "over 300": 4}, "percent_of_heat_by_branch": {"1": 16, "2": 30, "3": 17, "4": 4, "5": 3, "6": 1, "7 to 54": 29}, "modes_that_carry_the_most_heat": [{"branch": 3, "at": "q = (1/3, 0, 0)", "equivalent_wavevectors": 2, "frequency_cm-1": 48, "speed_km_per_s": 6.8, "lifetime_ps": 23, "percent_of_heat": 4.8}, {"branch": 2, "at": "q = (1/3, 0, 1/9)", "equivalent_wavevectors": 4, "frequency_cm-1": 36, "speed_km_per_s": 3.5, "lifetime_ps": 34, "percent_of_heat": 3.3}, {"branch": 2, "at": "q = (1/3, 1/9, 1/9)", "equivalent_wavevectors": 8, "frequency_cm-1": 42, "speed_km_per_s": 3.4, "lifetime_ps": 20, "percent_of_heat": 3.2}, {"branch": 2, "at": "q = (1/3, 1/9, 0)", "equivalent_wavevectors": 4, "frequency_cm-1": 35, "speed_km_per_s": 3.5, "lifetime_ps": 30, "percent_of_heat": 2.9}, {"branch": 3, "at": "q = (0, 0, 1/9)", "equivalent_wavevectors": 2, "frequency_cm-1": 41, "speed_km_per_s": 5.8, "lifetime_ps": 19, "percent_of_heat": 2.8}, {"branch": 3, "at": "q = (0, 1/9, 0)", "equivalent_wavevectors": 2, "frequency_cm-1": 41, "speed_km_per_s": 5.8, "lifetime_ps": 18, "percent_of_heat": 2.6}, {"branch": 2, "at": "q = (0, 1/9, 1/9)", "equivalent_wavevectors": 4, "frequency_cm-1": 33, "speed_km_per_s": 3.3, "lifetime_ps": 28, "percent_of_heat": 2.3}, {"branch": 3, "at": "q = (1/3, 0, 1/9)", "equivalent_wavevectors": 4, "frequency_cm-1": 60, "speed_km_per_s": 5.7, "lifetime_ps": 6.7, "percent_of_heat": 1.7}], "heat_capacity_weighted_anharmonic_linewidth_percent_of_frequency": 3.5, "cubic_forces_at_classical_thermal_displacements_percent_of_harmonic": 20, "four_phonon_percent_of_heat_carrying_phonons_scattering": 13, "tunnelling_percent_of_conductivity": 16}, "structure": {"cell": {"a": 15.794, "b": 5.411, "c": 5.405}, "sites": [["Ca", "8d", 0.3357, 0, 0], ["Cu", "4a", 0, 0, 0], ["F", "8e", 0.25, 0.2384, 0.25], ["F", "16g", 0.0837, 0.1766, 0.8224]], "relaxed_in": "r²SCAN", "starting_structure": "a guess, made by putting other elements into another crystal's structure, and relaxing or resizing it with learned potentials"}, "ground_state": {"method": "r²SCAN", "program": "dft", "energy_above_hull_meV_per_atom": 4, "magnetic_order": "ferromagnetic", "kind_of_order_is_decided_in_this_method": false}, "notes_on_the_results": {"notes": ["The conductivity would be 14% higher without four-phonon scattering, and unchanged in the relaxation-time approximation.", "Our own correction for the longest sound waves, which phono3py's mesh samples poorly, gives 12% of the conductivity.", "The grains' walls are taken to scatter every phonon. The conductivity in grains includes 0.59 W/(m K) of tunnelling, which was calculated again with the walls' scattering added to the modes' widths. The values by axis within one grain include tunnelling.", "Tunnelling isn't calculated again for the mean values without four-phonon scattering and with one isotope of each element, but is held at 0.59 W/(m K).", "By the fitted force constants, the lowest optical mode at Γ is 57 cm⁻¹, with 92% of its kinetic energy on F (90% on F2); and the lowest mode of the waves that double the cell, at the zone-boundary point q = (1, 0, 0), is 44 cm⁻¹, moving the atoms mostly along c, with 74% of its kinetic energy on F (58% on F2 and 16% on F1) and 26% on Ca. A mode can be low because its atoms are heavy, so these shares needn't show which atom is held most loosely.", "A separate calculation of its harmonic spectrum, by frozen waves, found no imaginary mode at its own wavevectors.", "The remaining notes are on the crystal's structure and ground state.", "The magnetic order is undecided, since the lowest states are too close to rank with confidence.", "The gap depends on the order: in r²SCAN and on the same k-points, another state, with opposed spins and no net moment, has a gap that is 0.05 eV wider.", "Without a U, the gap in r²SCAN of a compound with moments on an open d shell can be several times too narrow."]}, "run_times": {"this_property": ["Drawing of randomly displaced supercells: 2 s on 4 vCPUs (Intel Xeon).", "r²SCAN single point, 82 runs (spin-polarised): from 8 s (54 atoms, 4 k-points) to 36 s (90 atoms, 2×2×2 k-mesh) on 16 vCPUs (AMD EPYC), summing to 26 min.", "PBEsol+U single point, 5 runs (18 atoms, spin-polarised): from 9 s (24 k-points, light settings) to 36 s (200 k-points) on 4 vCPUs (AMD EPYC), summing to 82 s.", "PBEsol+U search for the lowest filling of the orbitals, 2 runs (18 atoms, 15 k-points, spin-polarised, light settings): 9 to 47 s each on 4 vCPUs (AMD EPYC).", "PBEsol+U relaxation (18 atoms, 36 k-points, spin-polarised, 5 steps): 22 s on 4 vCPUs (AMD EPYC).", "PBEsol+U single point with band energies, 2 runs (18 atoms, 200 k-points, spin-polarised): 14 s (bands at 31 k-points) and 17 s (bands at 74 k-points) on 16 vCPUs (AMD EPYC).", "PBEsol+U DFPT permittivity and Born charges with their ground state (18 atoms, 36 k-points, further k-points of its own for the field's response, spin-polarised): 22 s on 16 vCPUs (AMD EPYC).", "phono3py and FourPhonon, phonon Boltzmann transport with three-phonon scattering and randomly sampled four-phonon processes, after a fit of force constants to given forces (18 atoms, 486 three-phonon q-points): 7.1 min on 16 vCPUs (AMD EPYC).", "Together these used 9.3 vCPU-hours."]}}